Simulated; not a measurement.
{"formula": "FePS3", "space_group": "C2/m", "property": "relaxed structure and ground state", "method": {"name": "vdW-DF2", "program": "VASP 6.6.1", "in_general": "The crystal is relaxed with density functional theory in VASP, a plane-wave PAW code, using vdW-DF2, a nonlocal van der Waals functional, with spin. DFT starts from a learned potential's guess (PET-MAD or PET-OMat) where that lies near the starting structure, and from the starting structure too where the guess goes far. A few collinear magnetic orders are tried wherever a moment survives, and the relaxation keeps the starting symmetry unless such an order lowers it. All this is at 0 K, for perfectly ordered crystals, without zero-point energy, spin–orbit coupling or a Hubbard U. VASP gives the energies, forces and stresses, and our own optimiser moves the atoms and the cell, with the stress corrected for the finite cutoff.", "caveats": ["This functional's exchange is a GGA's, which makes a magnetic insulator's gap far too narrow, or closes it. In our test rev-vdW-DF2 gave NiCl₂ 1.0 eV, where HSE06 gave 4.2.", "The ground state's runs didn't search the filling of the open d or f shell, so a state of lower energy, perhaps with a gap, may have been missed."]}, "notes": ["This functional's exchange is a GGA's, which makes a magnetic insulator's gap far too narrow, or closes it. In our test rev-vdW-DF2 gave NiCl₂ 1.0 eV, where HSE06 gave 4.2."], "values": {"volume_Å3_per_atom": 21.47, "density_g_per_cm3": 2.83, "formation_energy_eV_per_atom": -0.277, "band_gap_eV": 0.0, "magnetic_order": "antiferromagnetic", "net_spin_moment_μB_per_formula_unit": 0.0, "largest_atomic_spin_moment_μB": 3.31}, "structure": {"cell": {"a": 6.08, "b": 10.654, "c": 6.939, "beta": 107.13}, "sites": [["Fe", "4g", 0, 0.1749, 0], ["P", "4i", 0.4458, 0, 0.8305], ["S", "4i", 0.2445, 0, 0.2388], ["S", "8j", 0.2456, 0.3355, 0.244]], "relaxed_in": "vdW-DF2", "starting_structure": "a measured one from the Crystallography Open Database", "before_relaxation": {"space_group": "C2/m", "cell": {"a": 5.934, "b": 10.28, "c": 6.772, "beta": 107.2}, "sites": [["Fe", "4g", 0, 0.1672, 0], ["P", "4i", 0.4429, 0, 0.8292], ["S", "4i", 0.2508, 0, 0.2474], ["S", "8j", 0.2481, 0.3341, 0.2479]]}}, "measured": ["Measured at an unlisted temperature: a = 5.934 Å, b = 10.280 Å, c = 6.772 Å and β = 107.20° (Klingen et al., Zeitschrift für anorganische und allgemeine Chemie 401, 97, 1973; COD 1527654). The relaxed volume is 8.8% larger. In the measured cell, the relaxed fractional coordinates put every atom within 0.08 Å of its measured place."], "notes_on_the_results": {"notes": ["Relaxed FePS₃: space group C2/m, 10 atoms in the primitive cell, 21.47 Å³ per atom, 2.83 g/cm³", "Neighbours: Fe has 6 S (2 at 2.56, 2 at 2.61 and 2 at 2.64 Å) [FeS₆ octahedron, angles 84 to 97°]. P has 3 S at 2.08 Å and 1 P at 2.25 Å. S1 has 1 P at 2.08 Å and 2 Fe at 2.64 Å. S2 has 1 P at 2.08 Å and 2 Fe at 2.56 and 2.61 Å. The shortest Fe–Fe distance is 3.44 Å.", "The strongest bonds, judged by their lengths, form layers, and the shortest contact between those is P–S at 3.92 Å.", "DFT ends in this structure both from the starting structure and from a learned potential's guess.", "Formation energy: −0.277 eV per atom, from ferromagnetic bcc Fe (space group Im-3m), black P (space group Cmce; measured enthalpies usually start from red P or else from white P, which lies higher) and orthorhombic S₈ (space group Fddd).", "Magnetism: antiferromagnetic, with no net moment. Spins are parallel out to 3.44 Å, and opposed in all of the Fe–Fe pairs at 3.73 Å. The spins form (010) layers 1.6 to 3.7 Å apart, two up and two down. The moments within atomic spheres, whose radii are about 0.4 of each atom's shortest bond and so grow with it, are Fe ±3.31, S2 ±0.07 μB.", "This is the lowest state found from 13 collinear starts. On the structure relaxed from parallel spins, rougher runs with fewer k-points give the states these energies in meV per Fe, by the share of Fe–Fe pairs that are opposed: this order (none at 3.51 Å, all at 3.59 Å, none at 6.93 Å and none at 6.95 Å), −31; none at 3.51 Å, all at 3.59 Å, all at 6.93 Å and all at 6.95 Å, −31; half at 3.51 Å, none at 3.59 Å, half at 6.93 Å and all at 6.95 Å, −23; half at 3.51 Å, none at 3.59 Å, half at 6.93 Å and none at 6.95 Å, −23; parallel, 0; all at 3.51 Å, all at 3.59 Å, all at 6.93 Å and none at 6.95 Å, +35. With each relaxed and with the full k-points, this state lies 36 meV per Fe below parallel spins. The list leaves out further states, from −4.9 up.", "Band gap (vdW-DF2): none, or under 0.05 eV, as the valence and conduction bands touch or nearly do. The density of states at the Fermi level, averaged over about 0.1 eV, is 0.40 per eV per atom."]}, "run_times": {"this_calculation": ["VASP, vdW-DF2 single point, 8 runs (10 atoms, light settings): from 54 s (3×3×3 k-mesh, spin-polarised) to 2.7 min (108 k-points, spin-polarised) on 16 vCPUs, summing to 15 min.", "VASP, vdW-DF2 single point, 10 runs (20 atoms, spin-polarised, light settings): from 90 s (54 k-points) to 5.8 min (72 k-points) on 32 vCPUs, summing to 35 min.", "The learned potential PET-OMat, finite-difference Hessian to precondition DFT's relaxation, 7 runs: from 9 s to 19 s (both of those: 10 atoms) on 4 vCPUs (Intel Xeon), summing to 84 s.", "VASP, vdW-DF2 relaxation, 5 runs (10 atoms): from 8.7 min (100 k-points, 9 steps) to 12 min (245 k-points, spin-polarised, 3 steps) on 16 vCPUs, summing to 52 min.", "VASP, vdW-DF2 relaxation, 2 runs (20 atoms, spin-polarised): 21 min (48 k-points, 6 steps) and 28 min (120 k-points, 3 steps) on 32 vCPUs.", "VASP, vdW-DF2 single point with band energies (20 atoms, 120 k-points, bands at 122 k-points, spin-polarised): 26 min on 32 vCPUs (AMD EPYC).", "Together these used 76 vCPU-hours."]}}